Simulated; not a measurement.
{"formula": "LaZrPd2Sb2", "space_group": "P-3m1", "property": "electric field gradients and quadrupole couplings", "method": {"name": "r²SCAN", "program": "our DFT code", "known_error": "In our tests on 74 crystals, none a known magnet or with a U, 83 quadrupole couplings lay typically 10% from the measured ones, but small ones can be far off, and in four salts with nearly degenerate d orbitals Fe's Mössbauer splittings were mostly 1.6 to 3 times too large."}, "notes": ["The gradients are for atoms at rest. Vzz is the tensor's principal value of largest size. A coupling is the size of eQVzz/h, for the isotope's tabulated quadrupole moment Q (Stone, IAEA, INDC(NDS)-0833, 2021).", "Spin–orbit coupling is left out, which can move the gradients at and beside Sb. In our tests it moved some heavy elements' by next to nothing, and Bi's in Bi₂Se₃ by over half.", "The gradient at Pd is what is left of large parts that cancel. In our repeats of gradients over 0.3 × 10²¹ V/m² that passed our other checks, our DFT code's and VASP's sizes differed by over a quarter at 3 of 36 sites of Pd and 12 of 55 of Pt.", "The gradients are those of the magnetic state, whose order, uneven filling of the orbitals or slight distortion can give a site a gradient or an asymmetry that the structure's symmetry forbids. Where it makes a site's atoms differ, the largest is given. An NQR line leaves out the hyperfine field of that order, which would split it."], "caution": "Some of these results are doubtful; see the notes after them.", "values": {"sites": {"La": {"Vzz_1e21_V_per_m2": -4.83, "asymmetry": 0.02, "isotope": "139La", "quadrupole_coupling_size_MHz": 24.0, "highest_NQR_line_MHz": 5.15}, "Zr": {"Vzz_1e21_V_per_m2": -0.49, "asymmetry": 0.03, "isotope": "91Zr", "quadrupole_coupling_size_MHz": 2.08, "highest_NQR_line_MHz": 0.624}, "Pd": {"Vzz_1e21_V_per_m2": 1.57, "asymmetry": 0.18, "isotope": "105Pd", "quadrupole_coupling_size_MHz": 25.0, "highest_NQR_line_MHz": 7.45}, "Sb": {"Vzz_1e21_V_per_m2": -2.06, "asymmetry": 0.21, "Vzz_axis": "towards a neighbouring Pd", "isotope": "121Sb", "quadrupole_coupling_size_MHz": 27.1, "highest_NQR_line_MHz": 8.05}}}, "structure": {"cell": {"a": 4.597, "c": 7.431}, "sites": [["La", "1a", 0, 0, 0], ["Zr", "1b", 0, 0, 0.5], ["Pd", "2d", "1/3", "2/3", 0.3396], ["Sb", "2d", "1/3", "2/3", 0.7378]], "relaxed_in": "r²SCAN", "starting_structure": "a calculated one from the Alexandria database"}, "ground_state": {"method": "r²SCAN", "program": "our DFT code", "energy_above_hull_meV_per_atom": 44, "magnetic_order": "antiferromagnetic"}, "notes_on_the_results": {"notes": ["By Löwdin's projections, Sb's p orbital along the axis of Vzz holds 1.28 electrons, and the two across it 1.24 each on average. These counts move charge from anions to cations, so they compare only between sites with like neighbours, and to about 0.03 electron. In our tests an imbalance of under 0.2 electron followed the gradient poorly.", "At La, Zr and Pd, a coarser mesh of k-points may change the gradient by up to a quarter, or by 0.04 × 10²¹ V/m² where it is small.", "The remaining notes are on the crystal's structure and ground state.", "DFT often gives a metal weak moments that the real one lacks, so this one's may not be real."]}, "run_times": {"this_property": ["Our DFT code, r²SCAN single point with electric field gradients, 2 runs (12 atoms, spin-polarised): 2.0 min (384 k-points) and 2.1 min (768 k-points) on 16 vCPUs (AMD EPYC).", "Our DFT code, r²SCAN single point (12 atoms, 576 k-points, spin-polarised): 2.1 min on 16 vCPUs (AMD EPYC).", "Together these used 99 vCPU-minutes."]}}